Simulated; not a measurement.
{"formula": "LaRu2Ga3", "space_group": "Cmcm", "property": "electric field gradients and quadrupole couplings", "method": {"name": "r²SCAN", "program": "dft", "known_error": "In our tests on 74 crystals, 83 quadrupole couplings of various elements lay typically 10% from the measured ones, and within 25% four times in five, though small ones can be far off."}, "notes": ["The gradients are for atoms at rest. Vzz is the tensor's principal value of largest size. A coupling is the size of eQVzz/h, for the isotope's tabulated quadrupole moment Q (Stone, IAEA, INDC(NDS)-0833, 2021). A site's number counts its element's sites in the structure's order."], "caution": "Some of these results are doubtful; see the notes after them.", "structure": {"cell": {"a": 9.804, "b": 7.77, "c": 5.768}, "sites": [["La", "4c", 0, 0.1583, 0.25], ["Ru", "8e", 0.2938, 0, 0], ["Ga", "4c", 0, 0.5505, 0.25], ["Ga", "8g", 0.1852, 0.7807, 0.25]], "relaxed_in": "r²SCAN", "starting_structure": "a calculated one from the Alexandria database"}, "values": {"sites": {"La": {"Vzz_1e21_V_per_m2": -11.7, "asymmetry": 0.65, "isotope": "139La", "quadrupole_coupling_size_MHz": 58.4, "highest_NQR_line_MHz": 12.0}, "Ru": {"Vzz_1e21_V_per_m2": -8.06, "asymmetry": 0.45, "isotope": "101Ru", "quadrupole_coupling_size_MHz": 89.7, "highest_NQR_line_MHz": 25.9}, "Ga1": {"Vzz_1e21_V_per_m2": -9.76, "asymmetry": 0.88, "Vzz_axis": "along a", "isotope": "69Ga", "quadrupole_coupling_size_MHz": 40.4, "highest_NQR_line_MHz": 22.7}, "Ga2": {"Vzz_1e21_V_per_m2": -8.29, "asymmetry": 0.94, "Vzz_axis": "at 39° to its shortest bond (to Ru)", "isotope": "69Ga", "quadrupole_coupling_size_MHz": 34.3, "highest_NQR_line_MHz": 19.5}}}, "ground_state": {"method": "r²SCAN", "program": "dft", "energy_above_hull_meV_per_atom": 0, "magnetic_order": "none"}, "notes_on_the_results": {"notes": ["By Löwdin's projections, Ga1's p orbital along the axis of Vzz holds 0.81 electrons, and the two across it 0.70 each on average; Ga2's p orbital along the axis of Vzz holds 0.80 electrons, and the two across it 0.69 each on average. These counts move charge from anions to cations, so they compare only between sites with like neighbours, and to about 0.03 electron. In our tests an imbalance of under 0.2 electron followed the gradient poorly.", "At La and Ru, a coarser mesh of k-points may change the gradient by up to a quarter, or by 0.04 × 10²¹ V/m² where it is small.", "Where the asymmetry is near 1, Vzz's sign and axis say little."]}, "run_times": {"this_property": ["r²SCAN single point with electric field gradients, 2 runs (12 atoms): 12 s (420 k-points) and 19 s (900 k-points) on 16 vCPUs (AMD EPYC).", "r²SCAN single point (12 atoms, 420 k-points): 15 s on 16 vCPUs (Intel Xeon).", "Together these used 12 vCPU-minutes."]}}